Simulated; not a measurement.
{"formula": "Ca4P2Se", "space_group": "Fd-3m", "property": "refractive index and optical absorption", "method": {"name": "r²SCAN+rVV10 by independent particles, moved to HSE06's gap, without excitons, local fields, phonons or spin–orbit coupling", "program": "dft", "known_error": "In our tests on 54 crystals with direct gaps over 1.2 eV, it missed the refractive index measured below the gap by 3% on average, while Abbe numbers were about a quarter too high, and absorption near the edge was often only half the measured."}, "notes": ["The onsets share the error of HSE06's gap. In our tests on 150 semiconductors to which it gave 1 to 4 eV, HSE06 missed the measured gap by 0.3 eV on average, and was up to about 1 eV too narrow in ionic ones.", "The remaining notes are on the crystal's structure and ground state.", "The gap in r²SCAN+rVV10 is typically 20 to 30% too narrow, by our tests."], "caution": "Some of these results are doubtful; see the notes after them.", "values": {"refractive_index_at_long_wavelengths": 2.28, "electronic_permittivity": 5.2, "refractive_index_at_589_nm": 2.5, "abbe_number": null, "onset_of_direct_absorption_at_1_per_μm_eV": 2.95, "onset_above_band_gap_eV": 0.95, "onset_of_direct_absorption_at_10_per_μm_eV": 3.09, "direct_absorption_at_589_nm_per_μm": 0.039, "efficiency_of_an_ideal_solar_cell_0.5_μm_thick_by_direct_absorption_percent": 5.4}, "structure": {"origin_choice": 2, "cell": {"a": 12.003}, "sites": [["Ca", "32e", 0.2355, 0.2355, 0.2355], ["P", "16c", 0, 0, 0], ["Se", "8b", 0.375, 0.375, 0.375]], "relaxed_in": "r²SCAN+rVV10", "starting_structure": "a calculated one from the Alexandria database"}, "ground_state": {"method": "r²SCAN+rVV10", "program": "dft", "energy_above_hull_meV_per_atom": 96, "magnetic_order": "none"}, "notes_on_the_results": {"notes": ["Every transition is moved up by 0.41 eV, which makes the least direct gap 2.00 eV, as in HSE06. That is also its band gap.", "The transition across r²SCAN+rVV10's least direct gap, at Γ, is weak: its Kane energy 2|p|²/m is 0.05 eV, as a mean over polarisations. That is summed over the 6 transitions within about 0.03 eV of the lowest. The first transition at that point whose mean Kane energy is 1 eV or more lies 0.98 eV higher.", "Direct absorption that is under 1 per μm, but can still matter in a thick piece, begins at the least direct gap of 2.00 eV.", "Up to 9 eV, the mean ε₂, smoothed by 0.1 eV, has peaks of 6.2 at 3.4 eV, 7.3 at 4.1 eV and 7.5 at 5.3 eV.", "Light of 589 nm lies above the direct gap, so the index there is the real part of a complex one, which we haven't tested and which can change fast with the wavelength. The index rises by 0.2297 from 656 to 486 nm, for an Abbe number of 6.5, which doesn't count, since the crystal absorbs at or near those wavelengths.", "Sunlight (AM1.5G) offers 14.7 mA/cm² above the band gap of 2.00 eV, of which a film 500 nm thick on a mirror, with no reflection at its front, absorbs 3.6. With only the radiative loss of a perfect absorber with that gap, a film's efficiency would be 5.4%."]}, "run_times": {"this_property": ["HSE06 single point with band energies (14 atoms, 3×3×3 k-mesh, bands at 3 k-points): 26 s on 16 vCPUs (AMD EPYC).", "r²SCAN+rVV10 single point with independent-particle optics, 2 runs (14 atoms, 4×4×4 k-mesh): 30 s (1 k-point for the optics, 67 empty bands) and 3.4 min (116 empty bands, k·p interpolation between the k-points) on 4 vCPUs (AMD EPYC).", "Together these used 22 vCPU-minutes."]}}